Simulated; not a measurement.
{"formula": "Li3Y2ScTe6", "space_group": "C2/m", "property": "spin–orbit splittings at the band edges", "method": {"name": "r²SCAN with spin–orbit coupling", "program": "dft", "known_error": "In our tests on 11 semiconductors with no atom heavier than tellurium, r²SCAN's split-off energies were typically 5% under the measured ones (in Carrier and Wei, arXiv:cond-mat/0403409), while its gaps are usually too narrow, and its spin splittings have had only one test against measurement (Sakano et al., arXiv:1205.3005)."}, "notes": ["The bands, and so the gap, were made self-consistent with spin–orbit coupling, with no atom moved.", "The crystal has an inversion, which with time reversal keeps every level twofold, so no band's spins are split.", "Coordinates of k are in the reciprocal axes of the conventional cell.", "The remaining notes are on the crystal's structure and ground state.", "Without spin–orbit coupling, a narrow gap in r²SCAN+rVV10 of a compound of Sb, Te, Hg or Tl can be too wide as well as too narrow.", "With spin–orbit coupling a gap in r²SCAN+rVV10 is usually too narrow, so it needn't be nearer the real one than the gap without."], "structure": {"cell": {"a": 7.392, "b": 12.804, "c": 7.407, "beta": 109.41}, "sites": [["Li", "2a", 0, 0, 0], ["Li", "4g", 0, 0.3319, 0], ["Y", "4h", 0, 0.1665, 0.5], ["Sc", "2d", 0, 0.5, 0.5], ["Te", "4i", 0.2618, 0, 0.7502], ["Te", "8j", 0.2448, 0.339, 0.7517]], "relaxed_in": "r²SCAN+rVV10", "starting_structure": "a calculated one from the Alexandria database"}, "values": {"r²SCAN_gap_without_the_coupling_eV": 1.13, "r²SCAN_gap_with_the_coupling_eV": 0.84, "valence_top_at": "Γ", "conduction_bottom_at": "zone-boundary point k = (0, 1, 0)", "valence_split_off_energy_eV": 0.92, "valence_spin_splitting_meV": 0, "valence_spin_splitting_coefficient_α_eV_Å": 0, "conduction_spin_splitting_meV": 0, "conduction_spin_splitting_coefficient_α_eV_Å": 0}, "ground_state": {"method": "r²SCAN+rVV10", "program": "dft", "energy_above_hull_meV_per_atom": 10, "magnetic_order": "none"}, "notes_on_the_results": {"notes": ["Without the coupling, the valence edge at Γ has three levels within 38 meV. With it, the second pair of levels there lies 28 meV lower than the first, and the third 934 meV lower. That fits one threefold level which the crystal field has split, with a split-off energy of 919 meV, though the levels' orbitals weren't examined.", "Without the coupling, the conduction edge isn't a threefold level that lies clear of the other bands, so it gets no split-off energy."]}, "run_times": {"this_property": ["r²SCAN single point, 2 runs (12 atoms): 7 s (3×3×3 k-mesh) and 18 s (5×5×5 k-mesh) on 4 vCPUs (Intel Xeon).", "r²SCAN single point with band energies (12 atoms, 3×3×3 k-mesh, bands at 77 k-points): 9 s on 16 vCPUs (Intel Xeon).", "r²SCAN single point with band energies (12 atoms, 3×3×3 k-mesh, bands at 28 k-points): 14 s on 4 vCPUs (Intel Xeon).", "r²SCAN+SOC single point with band energies (12 atoms, 3×3×3 k-mesh, with a search for the band edges over many further k-points): 12 s on 16 vCPUs (Intel Xeon).", "Together these used 8.2 vCPU-minutes."]}}